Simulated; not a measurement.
{"formula": "K3ThCl7", "space_group": "Cm", "property": "Bader charges", "method": {"name": "r²SCAN+rVV10, with Bader's analysis of the density", "program": "our DFT code", "known_error": "In our tests on over 100 crystals, our DFT code's and VASP's mean charges of an element differed by 0.01 e in the median, and by about 0.3 e at most, in perchlorates, where our DFT code's match a calculation with all the electrons."}, "notes": ["A Bader charge is not an oxidation state: in a salt it's usually smaller, and in an alloy it also counts how the atoms share the space.", "Our own script averages the atoms' charges, and gives any maximum of the density on a bond between two like atoms of a non-metal or metalloid to those atoms.", "The values leave out spin–orbit coupling.", "The remaining notes are on the crystal's structure and ground state.", "The gap of a halide in r²SCAN+rVV10 is typically 25 to 35% too narrow, by our tests."], "values": {"mean_charges_e": {"K": 0.87, "Th": 2.64, "Cl": -0.75}, "mean_basin_volumes_Å3": {"K": 21.2, "Th": 20.0, "Cl": 33.9}}, "structure": {"cell": {"a": 10.406, "b": 9.785, "c": 8.306, "beta": 123.41}, "sites": [["K", "2a", 0, 0, 0], ["K", "4b", 0.0093, 0.2693, 0.5115], ["Th", "2a", 0.4459, 0, 0.9679], ["Cl", "2a", 0.1227, 0, 0.7332], ["Cl", "2a", 0.3506, 0, 0.2207], ["Cl", "2a", 0.6478, 0, 0.8507], ["Cl", "4b", 0.1388, 0.3079, 0.2343], ["Cl", "4b", 0.3631, 0.2349, 0.7501]], "relaxed_in": "r²SCAN+rVV10", "starting_structure": "a calculated one from the Alexandria database"}, "ground_state": {"method": "r²SCAN+rVV10", "program": "our DFT code", "energy_above_hull_meV_per_atom": 32, "magnetic_order": "none"}, "notes_on_the_results": {"notes": ["The basins leave out 9% of the cell, where the density is under 0.001 electrons per bohr³."]}, "run_times": {"this_property": ["Our DFT code, r²SCAN+rVV10 single point with Bader charges (11 atoms, 120 k-points): 19 s on 16 vCPUs (Intel Xeon)."]}}